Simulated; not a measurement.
{"series": "F going under RuAl(110)", "what_changes": "the coverage", "about": "These values are gathered from the members' own records, and the series may have further members that aren't given here. A pair of members is compared in the methods that have both. The methods disagree on it if two put it in opposite orders, each by more than any stated margin, and it's otherwise too close to tell if one is within that margin. Signs are counted likewise. A percentage is null where the mean size is within the margin. Agreement between methods doesn't show that they're right.", "quantities": [{"quantity": "the deep state's energy over that on the face, in eV", "methods_and_checks": ["Plane-wave PAW DFT in VASP 6.6.1, with its usual datasets at 450 eV. rev-vdW-DF2 made the structures, from the proposals of the learned potential PET-MAD. RPBE, BEEF-vdW and r²SCAN+rVV10 are single points on those, with all lengths scaled to each one's own lattice. The face is an ideal one, in a small cell with no other defect, and energies are electronic unless they say otherwise. The shallow zone is the first 2 to 3 Å under the face, and the deep one the next as many. The values are for one atom going under, while any others stay on the face. Our check against measurements, mostly quoted ones, had only lone atoms in pure metals, with no halogen and only two on a lattice site. It added the interstitials' zero-point energies. For the deepest H's energy against the enthalpy of solution in the bulk, in 14 cases (H), rev-vdW-DF2 was off by a mean 0.11 eV (24% of their mean size), and by 21% in the changes between them, which met our mark. The first figure is 42% in RPBE, 52% in BEEF-vdW and 23% in r²SCAN+rVV10. For the face's state against the deepest, beside the enthalpy of segregation, in 15 cases (C, S, Si and H), rev-vdW-DF2 was off by a mean 0.29 eV (23% of their mean size), and by 56% in the changes between them, which missed our mark. The first figure is 25% in RPBE, 25% in BEEF-vdW and 30% in r²SCAN+rVV10. Those on a lattice site were off by 0.70 eV (50%) and 0.75 eV (79%), against measurements that we had marked beforehand as weak. For the barriers against measured ones, most of which are of diffusion in the bulk and were set beside the inner hop's, in 15 cases (C, H, N and O), rev-vdW-DF2 was off by a mean 0.24 eV (18% of their mean size), and by 34% in the changes between them, which missed our mark. The first figure is 17% in RPBE, 19% in BEEF-vdW and 19% in r²SCAN+rVV10."], "members": [{"member": "5.3 on each nm²", "note": "The deep state isn't the lowest that was found. A structure with one of the film's atoms moved by over 1.5 Å lies 1.48 eV lower, in rev-vdW-DF2 on the structures' mesh, and such structures weren't sought for themselves.", "rev-vdW-DF2": 3.78, "RPBE": 3.89, "BEEF-vdW": 3.93, "r²SCAN+rVV10": 3.93}, {"member": "10.5 on each nm²", "note": "The state on the face isn't the lowest that was found. A structure with one of the film's atoms moved by over 1.5 Å lies 1.99 eV lower, in rev-vdW-DF2 on the structures' mesh, and such structures weren't sought for themselves. The deep state isn't the lowest that was found. A structure with one of the film's atoms moved by over 1.5 Å lies 1.81 eV lower, in rev-vdW-DF2 on the structures' mesh, and such structures weren't sought for themselves.", "rev-vdW-DF2": 3.3, "RPBE": 3.35, "BEEF-vdW": 3.37, "r²SCAN+rVV10": 3.54}], "agreement": {"margin": 0.05, "all methods": {"on_each_member's_sign": {"agree": 2, "disagree": 0}, "on_each_pair's_order": {"agree": 1, "disagree": 0}}, "RPBE against rev-vdW-DF2": {"on_each_member's_sign": {"agree": 2, "disagree": 0}, "on_each_pair's_order": {"agree": 1, "disagree": 0}, "mean_difference": 0.08, "mean_absolute_difference_as_percent_of_the_mean_size": 2.3, "mean_absolute_difference_in_changes_between_members_as_percent_of_their_mean_size": 12.5}, "BEEF-vdW against rev-vdW-DF2": {"on_each_member's_sign": {"agree": 2, "disagree": 0}, "on_each_pair's_order": {"agree": 1, "disagree": 0}, "mean_difference": 0.11, "mean_absolute_difference_as_percent_of_the_mean_size": 3.1, "mean_absolute_difference_in_changes_between_members_as_percent_of_their_mean_size": 16.7}, "r²SCAN+rVV10 against rev-vdW-DF2": {"on_each_member's_sign": {"agree": 2, "disagree": 0}, "on_each_pair's_order": {"agree": 1, "disagree": 0}, "mean_difference": 0.195, "mean_absolute_difference_as_percent_of_the_mean_size": 5.5, "mean_absolute_difference_in_changes_between_members_as_percent_of_their_mean_size": 18.7}}}]}